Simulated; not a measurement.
{"formula": "Na2SrThTe4", "space_group": "P2/m", "property": "refractive index and optical absorption", "method": {"name": "r²SCAN+rVV10 by independent particles, moved to HSE06's gap, without excitons, local fields, phonons or spin–orbit coupling", "program": "dft", "known_error": "In our tests on 54 crystals with direct gaps over 1.2 eV, it missed the refractive index measured below the gap by 3% on average, while Abbe numbers were about a quarter too high, and absorption near the edge was often only half the measured."}, "notes": ["If p, d or f levels of Te form a band edge, spin–orbit coupling mixes them, which can brighten a weak or forbidden transition, though not one that parity forbids, and can shrink the spread between polarisations.", "The onsets share the error of HSE06's gap. In our tests on 150 semiconductors to which it gave 1 to 4 eV, HSE06 missed the measured gap by 0.3 eV on average, and was up to about 1 eV too narrow in ionic ones.", "The remaining notes are on the crystal's structure and ground state.", "The gap in r²SCAN+rVV10 is typically 20 to 30% too narrow, by our tests.", "With spin–orbit coupling a gap in r²SCAN+rVV10 is usually too narrow, so it needn't be nearer the real one than the gap without."], "caution": "Some of these results are doubtful; see the notes after them.", "structure": {"cell": {"a": 7.841, "b": 4.602, "c": 7.985, "beta": 109.32}, "sites": [["Na", "1a", 0, 0, 0], ["Na", "1f", 0, 0.5, 0.5], ["Sr", "1e", 0.5, 0.5, 0], ["Th", "1g", 0.5, 0, 0.5], ["Te", "2m", 0.2543, 0, 0.7361], ["Te", "2n", 0.2569, 0.5, 0.2652]], "relaxed_in": "r²SCAN+rVV10", "starting_structure": "a calculated one from the Alexandria database"}, "values": {"refractive_index_at_long_wavelengths": 2.53, "electronic_permittivity": 6.41, "refractive_index_at_589_nm": 2.85, "refractive_index_at_589_nm_by_polarisation": {"at 44° from a": 2.71, "at 25° from c": 2.91, "along b": 2.92}, "birefringence_at_long_wavelengths": 0.133, "birefringence_at_589_nm": 0.206, "abbe_number": null, "onset_of_direct_absorption_at_1_per_μm_eV": 2.64, "onset_above_band_gap_eV": 0.76, "onset_of_direct_absorption_at_10_per_μm_eV": 2.85, "direct_absorption_at_589_nm_per_μm": 0.1, "efficiency_of_an_ideal_solar_cell_0.5_μm_thick_by_direct_absorption_percent": 9.1}, "ground_state": {"method": "r²SCAN+rVV10", "program": "dft", "energy_above_hull_meV_per_atom": 21, "magnetic_order": "none"}, "notes_on_the_results": {"notes": ["Every transition is moved up by 0.25 eV, which makes the least direct gap 1.89 eV, as in HSE06. That is also its band gap, to within 0.02 eV.", "The transition across r²SCAN+rVV10's least direct gap, at Γ, is weak: its Kane energy 2|p|²/m is 0.02 eV, as a mean over polarisations. That is summed over the 2 transitions within about 0.03 eV of the lowest. The first transition at that point whose mean Kane energy is 1 eV or more lies 0.93 eV higher.", "Direct absorption that is under 1 per μm, but can still matter in a thick piece, begins at the least direct gap of 1.89 eV.", "Some polarisation reaches 1 per μm at 2.61 eV, and at 2.84 eV all of them do, a spread of 0.23 eV. The first polarisation lies along b and the last at 34° from c, 90° apart.", "Up to 9 eV, the mean ε₂, smoothed by 0.1 eV, has peaks of 8.5 at 3.2 eV, 8.9 at 3.7 eV and 9.1 at 5.9 eV.", "Light of 589 nm lies above the direct gap, so the index there is the real part of a complex one, which we haven't tested and which can change fast with the wavelength. The mean index rises by 0.3844 from 656 to 486 nm, for an Abbe number of 4.8, which doesn't count, since the crystal absorbs at or near those wavelengths.", "Sunlight (AM1.5G) offers 17.4 mA/cm² above the band gap of 1.88 eV, of which a film 500 nm thick on a mirror, with no reflection at its front, absorbs 6.4. With only the radiative loss of a perfect absorber with that gap, a film's efficiency would be 9.1%.", "Spin–orbit coupling, which is left out, narrows the least direct gap by 0.25 eV, and may move the onsets by as much. The absorption at 589 nm could then be much stronger."]}, "run_times": {"this_property": ["HSE06 single point with band energies (8 atoms, 45 k-points, bands at 10 k-points): 20 s on 16 vCPUs (Intel Xeon).", "r²SCAN+rVV10 single point with independent-particle optics (8 atoms, 54 k-points, 116 bands, k·p interpolation between the k-points): 60 s on 4 vCPUs (Intel Xeon).", "r²SCAN+rVV10 single point with independent-particle optics (8 atoms, 54 k-points, 1 k-point for the optics, 34 empty bands): 27 s on 4 vCPUs (Intel Xeon).", "Together these used 11 vCPU-minutes."]}}